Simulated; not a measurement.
{"material": "amorphous Hf₅₃Al₃₄Sr₁₃ oxynitride with 46% N", "nominal_atomic_percent": {"Al": 14.27, "Hf": 22.25, "N": 26.69, "O": 31.33, "Sr": 5.46}, "how_its_cells_were_made": "The learned potential PET-MAD-S 1.6 cooled 6 melts of about 98 atoms (starting temperature 4300 to 4500 K) at 94 to 99 K/ps, with its pressure corrected to DFT's, to 45% of their starting temperature, and then to 300 K in a few ps. VASP, in r²SCAN+rVV10 without spin, then relaxed each glass's atoms and volume at 0 K. Springs kept the hot anions from pairing. So fast a quench leaves more disorder than a real glass has, and the composition may really crystallise or unmix.", "cell": "Number 6 of 6. One cell's values scatter about the glass's.", "atoms_in_the_cell": {"Al": 14, "Hf": 22, "N": 26, "O": 31, "Sr": 5}, "structure": {"method": "A learned potential's quench, last relaxed in r²SCAN+rVV10 by our DFT code.", "cubic_cell_side_angstrom": 10.901, "positions_angstrom": {"Al": [[6.53, 4.83, 1.94], [7.24, 8.47, 5.59], [10.23, 7.68, 10.6], [7.39, 3.85, 7.77], [9.96, 3.8, 8.48], [8.13, 0.04, 3.74], [7.78, 5.88, 10.0], [2.03, 6.69, 1.39], [6.18, 6.59, 7.72], [0.07, 2.66, 0.15], [6.64, 2.05, 5.49], [0.13, 0.55, 4.51], [0.2, 10.68, 10.73], [10.07, 7.43, 4.52]], "Hf": [[4.04, 8.26, 6.6], [4.57, 3.02, 3.76], [9.39, 2.01, 2.32], [5.58, 1.64, 0.9], [10.44, 9.13, 2.23], [3.84, 6.22, 3.6], [7.22, 7.67, 1.4], [4.09, 0.32, 6.11], [9.56, 6.76, 7.43], [4.33, 3.84, 6.94], [9.66, 5.64, 2.16], [5.4, 10.31, 3.28], [2.47, 8.85, 3.96], [1.32, 3.51, 2.47], [0.78, 9.24, 7.42], [2.34, 0.76, 2.12], [6.81, 9.13, 8.73], [1.53, 6.17, 8.79], [8.9, 0.52, 6.93], [8.06, 0.04, 0.08], [7.0, 5.62, 4.78], [5.93, 1.16, 8.81]], "N": [[2.41, 5.23, 2.48], [5.9, 7.19, 5.97], [10.75, 7.83, 6.21], [10.84, 7.61, 8.92], [3.93, 4.55, 5.08], [6.49, 5.9, 0.43], [7.7, 7.12, 8.58], [6.25, 2.49, 7.26], [8.24, 1.27, 5.12], [0.02, 2.29, 3.71], [3.0, 7.28, 5.11], [9.91, 1.14, 0.41], [3.1, 7.87, 2.34], [10.71, 10.89, 6.32], [10.82, 5.14, 7.57], [5.27, 10.48, 7.56], [8.96, 7.76, 2.59], [7.33, 0.7, 2.07], [9.83, 10.83, 3.16], [10.36, 3.79, 1.45], [4.24, 0.29, 1.76], [1.75, 2.27, 0.84], [5.35, 3.41, 1.86], [5.25, 1.25, 4.58], [4.3, 9.58, 4.78], [8.07, 4.75, 3.0]], "O": [[6.41, 3.67, 4.81], [8.38, 4.4, 9.19], [7.12, 1.84, 10.47], [9.89, 9.4, 0.15], [7.98, 5.01, 6.53], [7.14, 9.6, 4.25], [8.41, 7.17, 5.2], [0.5, 8.35, 3.74], [8.0, 0.08, 8.85], [0.91, 10.55, 9.16], [9.09, 6.41, 0.17], [2.47, 6.33, 10.58], [5.76, 8.79, 1.96], [0.31, 3.14, 9.43], [10.54, 5.73, 4.0], [2.4, 7.55, 7.75], [2.93, 4.68, 8.11], [4.55, 2.14, 9.94], [7.91, 9.43, 6.91], [5.83, 6.11, 3.1], [9.07, 2.6, 7.51], [1.71, 10.83, 3.92], [2.56, 9.88, 6.67], [0.38, 7.28, 1.11], [3.36, 2.08, 6.88], [7.55, 8.84, 10.72], [5.12, 7.85, 8.48], [5.87, 10.51, 10.27], [2.75, 2.36, 3.38], [1.28, 10.17, 1.15], [5.79, 4.91, 8.13]], "Sr": [[9.6, 3.62, 5.29], [2.23, 1.76, 8.97], [4.34, 4.67, 10.47], [1.5, 5.51, 5.64], [4.05, 9.03, 0.22]]}}, "density": {"method": "The volume that VASP's r²SCAN+rVV10 gave after the learned potential's quench.", "known_error": "It was 4% from the measured density (root mean square) in 45 oxide glasses and dense films.", "g_per_cm3": 7.18}, "thermal_conductivity": {"method": "Calculated by the harmonic theory of Allen and Feldman, in r²SCAN+rVV10 without spin, by our plane-wave PAW DFT code. That relaxed the cell's atoms again at its volume, to 0.003 eV/Å, and found its force constants by perturbation theory, at 500 eV and Γ. They were interpolated to 4×4×4 wavevectors, with the long-ranged forces of the Born charges. A mode's diffusivity sums its couplings to the others by the heat flux, and we gave that sum's delta function a Gaussian's standard deviation of 1.2 meV, which is four spacings of the lower half of the modes. The modes have Bose–Einstein statistics, and the structure is frozen at every temperature. Anharmonicity, the long free paths of sound waves, any electrons' heat and a film's interfaces are left out.", "known_error": "It usually reads low, and it failed its check on films. For about 55 bulk oxide glasses at room temperature, it gave a median 0.8 of the measured value, and 0.65 to 1.1 for eight in ten. About a quarter of those were measured as diffusivities, which we multiplied by our own heat capacities. For 19 oxide and nitride films the median was 0.8 too, but that range was 0.5 to 1.6, and it predicted the changes between one laboratory's films no better than assuming none. In–Zn and In–Ga–Zn oxides read 0.45 to 0.75, and no oxide of Hf or Zr could be checked. Other temperatures are nearly unchecked, and the cold values can be much lower still, as Si₃N₄'s was at 100 K.", "at_300_k_w_per_m_k": 0.702, "along_x_y_and_z_at_300_k_w_per_m_k": [0.644, 0.747, 0.715], "by_temperature_w_per_m_k": {"100 K": 0.351, "150 K": 0.475, "200 K": 0.572, "250 K": 0.646, "300 K": 0.702, "400 K": 0.775, "500 K": 0.817, "600 K": 0.843}}, "dielectric_response": {"method": "Perturbation theory in r²SCAN+rVV10 by our DFT code, on a shifted 2×2×2 mesh, with the ions' part from the harmonic modes at Γ. One soft mode can dominate that part in a cell.", "known_error": "These weren't themselves checked against measurements. In 356 oxide cells both constants were a median 2% above those of a method in VASP, whose static constant erred by about 25% against measured oxides. That one was 1.6 to 1.8 times too high for five of nine films with much La or Zr, and only 0.4 to 0.6 of the four highest measured constants, those of Nb₂O₅, SrTa₂O₆, LaLuO₃ and a bismuth borate.", "electronic_dielectric_constant": 4.73, "static_dielectric_constant": 21.0, "mean_born_charges_e": {"Al": 2.71, "Hf": 4.5, "N": -2.87, "O": -2.43, "Sr": 2.6}}, "run_times": ["r²SCAN+rVV10 relaxation, perturbation theory with a field and Allen–Feldman sums in our DFT code (98 atoms): 638 s on 16 vCPUs (AMD EPYC)."]}